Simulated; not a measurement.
{"formula": "CaHfSiO5", "space_group": "C2/c", "property": "band gap", "method": {"name": "HSE06, without phonons or spin–orbit coupling, but for the values that name the coupling", "program": "dft"}, "notes": ["HSE06's band edges were sought on its k-mesh, at points where the ground state's bands lie at or near their edges, and where its own levels pointed to a narrower gap. So a place that symmetry doesn't fix is usually taken from those bands, and is only rough.", "The change that spin–orbit coupling makes to the gap is from HSE06 made self-consistent with it.", "Coordinates of k are in the reciprocal axes of the conventional cell."], "structure": {"cell": {"a": 6.738, "b": 8.904, "c": 7.367, "beta": 113.47}, "sites": [["Ca", "4e", 0, 0.3342, 0.25], ["Hf", "4a", 0, 0, 0], ["Si", "4e", 0, 0.6795, 0.25], ["O", "4e", 0, 0.0867, 0.25], ["O", "8f", 0.1064, 0.2141, 0.6302], ["O", "8f", 0.1753, 0.4345, 0.907]], "relaxed_in": "r²SCAN", "starting_structure": "a calculated one from the Alexandria database"}, "values": {"band_gap_eV": 6.71, "gap_type": "indirect, but nearly direct", "valence_top_at": "near k = (0, 0.37, 0)", "conduction_bottom_at": "Γ", "least_direct_gap_eV": 6.73, "least_direct_gap_at": "Γ", "band_gap_with_spin_orbit_eV": 6.69, "least_direct_gap_with_spin_orbit_eV": 6.71}, "ground_state": {"method": "r²SCAN", "program": "dft", "energy_above_hull_meV_per_atom": 7, "band_gap_eV": 5.59, "band_gap_with_spin_orbit_eV": 5.56, "magnetic_order": "none"}, "notes_on_the_results": {"notes": ["At their nearest, the two edges' k-points lie 0.26 Å⁻¹ apart."], "on_the_method": {"known_error": "In our tests on 19 crystals other than halides to which it gave over 6 eV, HSE06 missed the measured gap, mostly an edge of absorption, by 0.65 eV on average, and was usually too narrow."}}, "run_times": {"this_property": ["HSE06 single point with band energies, 2 runs (16 atoms): 16 s (30 k-points, bands at 7 k-points) and 18 s (3×3×3 k-mesh, bands at 2 k-points) on 16 vCPUs (AMD EPYC).", "HSE06+SOC single point with band energies (16 atoms, 3×3×3 k-mesh, bands at 2 k-points): 1.9 min on 16 vCPUs (AMD EPYC).", "Together these used 40 vCPU-minutes."]}}